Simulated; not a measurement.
{"formula": "Ho4TiO4Se4", "space_group": "C2/m", "property": "band gap", "method": {"name": "HSE06, without phonons or spin–orbit coupling", "program": "our DFT code", "known_error": "In our tests on six semiconductors with 4f electrons in the core, HSE06's gap was narrower than the measured one, mostly an edge of absorption, by 0.35 eV on average and by up to 0.6."}, "notes": ["HSE06's band edges were sought on its k-mesh, at points where the ground state's bands lie at or near their edges, and where its own levels pointed to a narrower gap. So a place that symmetry doesn't fix is usually taken from those bands, and is only rough.", "Real 4f levels can lie within the gap, and absorb light below it.", "Coordinates of k are in the reciprocal axes of the conventional cell.", "The remaining notes are on the crystal's structure and ground state.", "Ho is calculated as trivalent, with its 4f electrons held in the core, so their moment and levels are left out. Its PAW file is pslibrary's, regenerated with an added f projector that was set by agreement with VASP."], "values": {"band_gap_eV": 1.1, "gap_type": "indirect", "valence_top_at": "zone-boundary point k = (1, 0, −0.5)", "conduction_bottom_at": "Γ", "least_direct_gap_eV": 1.22, "least_direct_gap_at": "near k = (1.18, 0, −0.26)"}, "structure": {"cell": {"a": 15.586, "b": 3.693, "c": 9.56, "beta": 117.79}, "sites": [["Ho", "4i", 0.2224, 0, 0.3286], ["Ho", "4i", 0.4739, 0, 0.6676], ["Ti", "2a", 0, 0, 0], ["O", "4i", 0.0526, 0, 0.2242], ["O", "4i", 0.317, 0, 0.5893], ["Se", "4i", 0.1164, 0, 0.6336], ["Se", "4i", 0.3767, 0, 0.9842]], "relaxed_in": "r²SCAN", "starting_structure": "a calculated one from the Open Quantum Materials Database"}, "ground_state": {"method": "r²SCAN", "program": "our DFT code", "energy_above_hull_meV_per_atom": 0, "band_gap_eV": 0.56, "magnetic_order_without_4f_moments": "none"}, "run_times": {"this_property": ["Our DFT code, HSE06 single point with band energies (13 atoms, 81 k-points, bands at 9 k-points): 3.5 min on 16 vCPUs (AMD EPYC)."]}}